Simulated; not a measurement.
{"formula": "Cd2(BO3)(OH)·H2O", "space_group": "P1", "property": "effective masses", "method": {"name": "r²SCAN without spin–orbit coupling or phonons, as the bare bands' conductivity masses, averaged over each edge's carriers at 300 K", "program": "The DFT code and BoltzTraP2 26.3.1", "known_error": "We have no test on bands as narrow as its holes', whose masses depend strongly on the functional, and whose real carriers often hop as small polarons, while in our tests the electrons' masses of 12 semiconductors were 8% off HSE06's."}, "notes": ["A carrier's mass is the harmonic mean over directions.", "The distance to the next band is the least at one k-point, among the states within 0.1 eV of the edge.", "Coordinates of k are in the reciprocal axes of the conventional cell.", "The remaining notes are on the crystal's structure and ground state.", "The gap of an oxide of Zn, Cd, In or tetravalent Sn in r²SCAN is often half the real one."], "structure": {"cell": {"a": 4.855, "b": 5.055, "c": 5.656, "alpha": 74.99, "beta": 77.96, "gamma": 61.41}, "sites": [["Cd", "1a", 0, 0, 0], ["Cd", "1a", 0.3796, 0.4028, 0.5954], ["H", "1a", 0.0328, 0.0057, 0.4719], ["H", "1a", 0.3126, 0.3571, 0.1164], ["H", "1a", 0.3953, 0.0465, 0.2924], ["B", "1a", 0.7455, 0.6543, 0.8078], ["O", "1a", 0.0086, 0.5996, 0.9126], ["O", "1a", 0.1799, 0.8729, 0.3602], ["O", "1a", 0.4671, 0.2136, 0.2344], ["O", "1a", 0.4817, 0.9271, 0.7942], ["O", "1a", 0.7794, 0.4089, 0.7159]], "relaxed_in": "r²SCAN", "starting_structure": "a calculated one from the Open Quantum Materials Database"}, "values": {"electron_mass_mₑ": 0.42, "electron_masses_by_direction_mₑ": {"at 10° from [111]": 0.39, "at 23° from [1−11]": 0.4, "at 6° from [10−1]": 0.46}, "electron_density_of_states_mass_mₑ": 0.41, "effective_density_of_conduction_states_at_300_K_per_cm3": 6.6e+18, "conduction_bottom_at": "Γ", "distance_to_the_next_conduction_band_eV": 4.13, "hole_mass_mₑ": 3.2, "hole_masses_by_direction_mₑ": {"at 6° from [110]": 1.4, "at 8° from [1−10]": 4.7, "at 2° from the normal to the ab plane": 29}, "hole_density_of_states_mass_mₑ": 7.8, "effective_density_of_valence_states_at_300_K_per_cm3": 5.5e+20, "valence_top_at": "near k = (0.63, 0.37, 0.04)", "distance_to_the_next_valence_band_eV": 0.46}, "ground_state": {"method": "r²SCAN", "program": "dft", "energy_above_hull_meV_per_atom": 46, "magnetic_order": "none"}, "run_times": {"this_property": ["r²SCAN single point with band energies, 5 runs (11 atoms, 80 k-points): from 10 s (bands at 320 k-points) to 22 s (bands at 294 k-points) on 16 vCPUs (Intel Xeon), summing to 76 s.", "r²SCAN single point with band energies (11 atoms, 80 k-points, bands at 1 k-point): 15 s on 4 vCPUs (Intel Xeon).", "BoltzTraP2, band interpolation and Boltzmann transport (11 atoms, 2 bands, 764 irreducible k-points): 10 s on 4 vCPUs (AMD EPYC).", "Together these used 22 vCPU-minutes."]}}